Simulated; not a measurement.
{"formula": "HfSiO4", "space_group": "I4_1/amd", "property": "point defect", "of": {"defect": "interstitial P"}, "method": {"name": "HSE06 supercell at one k-point, with the atoms relaxed from where r²SCAN left them after a search in PBEsol, and corrected for its size, with r²SCAN's changes of energy in a larger supercell of 252 atoms", "program": "VASP 6.6.1, with our DFT code for the band gap and the permittivities, and pydefect 0.10.1 for the correction", "known_error": "This sort of defect wasn't checked systematically, but donors' levels deeper than 0.1 eV were 0.3 eV from measured ones on average, and anion vacancies' 0.5 eV; those tests had no larger supercell and no relaxation in the hybrid. This method failed a later check on impurities of many sorts, though it would have passed without the cases in Ge. It missed 11 of 52 measured levels, and we allowed at most a fifth. With each missed one put at a band edge, it was off by 17% of the gap on average, and a guess of mid-gap by 24%. That leaves out 54 more, which it hadn't settled or hadn't been run for. Of the 33 in hosts other than Ge it missed 2, and was off by 9%, against that guess's 24%."}, "notes": ["The remaining notes are on the crystal's structure and ground state.", "The gap in r²SCAN is typically 20 to 30% too narrow, by our tests."], "caution": "Some of these results are doubtful; see the notes after them.", "structure": {"origin_choice": 2, "cell": {"a": 6.582, "c": 5.971}, "sites": [["Hf", "4a", 0, 0.75, 0.125], ["Si", "4b", 0, 0.25, 0.375], ["O", "16h", 0, 0.0654, 0.1949]], "relaxed_in": "r²SCAN", "starting_structure": "a measured one from the Crystallography Open Database"}, "values": {"host_band_gap_eV": 7.23}, "ground_state": {"method": "r²SCAN", "program": "our DFT code", "energy_above_hull_meV_per_atom": 0, "magnetic_order": "none"}, "notes_on_the_results": {"notes": ["Charges from +5 to −3 were calculated, in a supercell of 96 atoms whose images lie 11.1 Å apart. There, at one mean-value k-point, away from Γ, VASP relaxed 41 defect structures with PBEsol, and then, with r²SCAN, the best at each charge that the defect held. A relaxation stops, often at its first step in the second functional, once it is predicted to gain under 4 meV more in the first or 8 meV in the second, and that gain is counted. One that runs out of steps may have up to 50 meV left. The size correction (after Kumagai and Oba) uses a static permittivity of 11.6.", "VASP then relaxed the perfect cell and nine of the defect's structures in HSE06, on the same lattice. The perfect cell's atoms moved by up to 0.01 Å, which gained 0.01 eV, and the defect's structures were given the same moves beforehand. The valence-band top is the perfect cell's highest level, moved by r²SCAN's step from its k-point to the true top. The gap of 7.23 eV is HSE06's by our DFT code on r²SCAN's structure, less the 0.01 eV by which relaxing narrowed it at the cell's k-point. These values leave out spin–orbit coupling, which hardly changes the ground state's gap.", "With r²SCAN, VASP also relaxed the states that are stable or nearly so in a larger supercell, of 252 atoms whose images lie 14.5 Å apart, and corrected them likewise. That changed their energies by +0.43 eV at +5, +0.21 eV at +4, +0.21 eV at +3, −0.06 eV at +2, −0.33 eV at +1, −0.08 eV at 0, −0.05 eV at −1, +0.05 eV at −2 and −0.06 eV at −3. HSE06 wasn't run in that cell, and its energies at those charges are given the same changes. A still larger cell might move a level by up to as much again, either way.", "As the Fermi level rises through the gap, the defect's charge goes from +5 to +3, then +1, then −1, then −3. (+5/+3) lies 2.76 eV above the valence-band top and 4.48 eV below the conduction-band bottom. It takes more than one electron at once (negative U), and there the charge +4 lies 0.58 eV higher. (+3/+1) lies 3.77 eV above the valence-band top and 3.47 eV below the conduction-band bottom. It takes more than one electron at once (negative U), and there the charge +2 lies 1.12 eV higher. (+1/−1) lies 4.24 eV above the valence-band top and 3.00 eV below the conduction-band bottom. It takes more than one electron at once (negative U), and there the charge 0 lies 0.31 eV higher. (−1/−3) lies 5.26 eV above the valence-band top and 1.98 eV below the conduction-band bottom. It takes more than one electron at once (negative U), and there the charge −2 lies 0.55 eV higher.", "Counting from the valence-band top, the study from r²SCAN's energies, in HSE06's gap of 7.24 eV on r²SCAN's structure, has (+5/+3) at 2.70 eV; (+3/+1) at 3.80 eV; (+1/−1) at 4.01 eV; (−1/−3) at 5.17 eV.", "At a charge of −3, it has 2 Si at 2.13 to 2.35 Å, 3 Hf at 2.48 to 2.89 Å and 2 O at 2.59 Å, and one O atom has moved 1.3 Å away from it. At a charge of −1, it has 2 O at 1.86 to 2.10 Å and 1 Si at 2.07 Å, and one O atom has moved 0.7 Å away from it. At a charge of +1, it has 2 O at 1.73 Å. At a charge of +3, it has 3 O at 1.56 to 1.68 Å, and one Si atom has moved 2.2 Å away from it. At a charge of +5, it has 4 O at 1.49 to 1.62 Å, and one Si atom has moved 2.2 Å away from it.", "The defect's own relaxation in HSE06 gained 0.02 eV at +5, 0.02 eV at +4, 0.01 eV at +3, 0.03 eV at +2, 0.38 eV at +1, 0.03 eV at 0, 0.03 eV at −1, 0.02 eV at −2 and 0.03 eV at −3.", "The following capture's numbers are only for information, and aren't settled, since one of its two states isn't counted as stable. At a charge of −1 the defect can capture a hole from the valence-band top, which frees 3.93 eV. The atoms then move, by 2.7 amu^½ Å in mass-weighted distance, and give 1.25 eV to phonons, so the emission peaks at 2.69 eV. Of that relaxation, 0.35 eV is the correction for the cell's size, mostly for the ions' polarisation beyond it. The motion and its forces are only those within the cell. By the forces that set off that motion, the phonons' mean energy is 64 meV, and so the Huang–Rhys factor is 19. That makes the band 0.67 eV wide at half its height in the cold, and 0.72 eV at 300 K. The two states' parabolas cross 1.4 eV up, which is the classical barrier to capture without light. Any error in HSE06's gap passes into these energies. This capture is at the level (0/−1), 3.93 eV above the valence-band top and 3.30 eV below the conduction-band bottom. That isn't among the levels above, since the state at a charge of 0 misses being stable by 0.31 eV where it comes nearest. In that state, with one unpaired electron and 49% of the atoms' spin on one P, it has 2 O at 1.79 to 2.08 Å and 1 Si at 2.11 Å.", "At a charge of +5 the correction for the cell's size is 4.1 eV. It takes the charge as a point, and hasn't been tested here at so high a charge, so what rests on that state is less sure than usual.", "Each charge's spin was chosen at a k-point that splits degenerate levels, and in PBEsol unless another came close there, so a higher one may be the true one. Only its likeliest places were calculated, so a lower one may have been missed. At a charge of +3 and +5 it has pushed one Si so far that it may have taken that atom's site, and left that atom as the interstitial. The two may then cost less apart. Only the nearest neighbours are listed, so longer bonds may be left out.", "HSE06 often makes so wide a gap too narrow, by a few tenths of an eV or, in the widest, by over 2 eV, so levels may lie further from one edge or both than is given, and one just inside the true gap may be missed.", "The functionals r²SCAN, HSE06 and DD-RSH-CAM agree that this defect can turn positive (a donor level) or negative (an acceptor level), and that it is stable at a charge of +5, +3, +1, −1 and −3. A level counts here however deep it is, and needn't dope the crystal. Further charges may be stable in r²SCAN. Of the levels that can be compared, (+5/+3) differs most: r²SCAN, HSE06 and DD-RSH-CAM put it 37%, 38% and 45% of the way up their gaps, and differ by 8% of the gap. These results aren't independent: each hybrid starts from r²SCAN's structures and spins and tries no other charge, and r²SCAN takes HSE06's band edges.", "Across a series of dopants between the atoms in this crystal, r²SCAN, HSE06 and DD-RSH-CAM agree on the trend of the levels that all three give as values. Among 6 dopants, 15 pairs of those levels have the same charges and lie at least 5% of the gap apart in some functional, and all three put 15 of these pairs in the same order. That leaves out any level that one of them doesn't settle, on which they may agree less. On whether a dopant can turn positive, negative, both or neither anywhere in the gap, they agree for 5 of the 5 whose stable charges all three give."]}, "run_times": {"this_property": ["Our DFT code, r²SCAN single point (12 atoms, 4×4×4 k-mesh): 4 s on 4 vCPUs (AMD EPYC 9R45).", "Our DFT code, HSE06 single point with band energies (12 atoms, 45 k-points, bands at 6 k-points): 41 s on 16 vCPUs (AMD EPYC).", "Our DFT code, r²SCAN single point with band energies (12 atoms, 192 k-points, bands at 4 k-points): 10 s on 4 vCPUs (AMD EPYC).", "Our DFT code, r²SCAN DFPT Γ-point phonons, permittivity and Born charges with their ground state (12 atoms, 4×4×4 k-mesh, further k-points of its own for the field's response): 31 s on 4 vCPUs (AMD EPYC 9R45).", "pydefect, finite-size charge corrections, 66 runs: 1 to 4 s each on 4 vCPUs, summing to 2.3 min.", "Its runs, timed or not, include those on the perfect crystal, and the semilocal search for the defect's structures."]}}